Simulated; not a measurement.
{"formula": "K3VO3S", "space_group": "P2_1/m", "property": "effective masses", "method": {"name": "r²SCAN without spin–orbit coupling or phonons, as the bare bands' conductivity masses, averaged over each edge's carriers at 300 K", "program": "The DFT code and BoltzTraP2 26.3.1"}, "notes": ["A carrier's mass is the harmonic mean over directions.", "The distance to the next band is the least at one k-point, among the states within 0.1 eV of the edge.", "Values are capped at 50 mₑ. A heavier mass is only rough, and the interpolation's noise can make it far too light.", "Coordinates of k are in the reciprocal axes of the conventional cell.", "The remaining notes are on the crystal's structure and ground state.", "In a chromate or an alkali metal's vanadate, the gap in r²SCAN can be too wide, as four were by 15 to 23% in our tests."], "caution": "Some of these results are doubtful; see the notes after them.", "values": {"electron_mass_mₑ": 6.6, "electron_masses_by_direction_mₑ": {"along b": 4.5, "at 12° from a": 7.1, "at 12° from the normal to the ab plane": 11}, "electron_density_of_states_mass_mₑ": 8.3, "effective_density_of_conduction_states_at_300_K_per_cm3": 6e+20, "conduction_bottom_at": "Γ", "distance_to_the_next_conduction_band_eV": 0.0, "hole_mass_mₑ": 14, "hole_masses_by_direction_mₑ": {"along b": 6.3, "at 13° from a": 23, "at 13° from the normal to the ab plane": "over 50"}, "hole_density_of_states_mass_mₑ": 12, "effective_density_of_valence_states_at_300_K_per_cm3": 1.1e+21, "valence_top_at": "zone-boundary point k = (0.5, 0, −0.5)", "distance_to_the_next_valence_band_eV": 0.0}, "structure": {"cell": {"a": 6.595, "b": 5.872, "c": 8.77, "beta": 103.12}, "sites": [["K", "2e", 0.1865, 0.25, 0.0313], ["K", "2e", 0.2551, 0.25, 0.4996], ["K", "2e", 0.7194, 0.25, 0.223], ["V", "2e", 0.8019, 0.25, 0.709], ["O", "2e", 0.6891, 0.25, 0.5157], ["O", "4f", 0.0485, 0.5161, 0.2425], ["S", "2e", 0.5556, 0.25, 0.8475]], "relaxed_in": "r²SCAN", "starting_structure": "a calculated one from the Materials Project"}, "ground_state": {"method": "r²SCAN", "program": "dft", "energy_above_hull_meV_per_atom": 0, "magnetic_order": "none"}, "notes_on_the_results": {"notes": ["Holes, whose edge lies at the zone-boundary point k = (0.5, 0, −0.5): 6.28 mₑ along b, 22.9 at 13° from a and 53 at 13° from the normal to the ab plane, with a harmonic mean of 13.5. Their density-of-states mass, with all bands and valleys, is 12.5 mₑ. At the edge's own wavevector, the next band lies 0.31 eV lower. Among the states within 0.1 eV of the edge, that vertical distance falls to zero."], "on_the_method": {"known_error": "We have no test on bands as narrow as its electrons' and holes', whose masses depend strongly on the functional, and whose real carriers often hop as small polarons."}}, "run_times": {"this_property": ["r²SCAN single point with band energies, 4 runs (16 atoms, 36 k-points): from 9 s (bands at 53 k-points) to 19 s (bands at 320 k-points) on 16 vCPUs (AMD EPYC), summing to 62 s.", "BoltzTraP2, band interpolation and Boltzmann transport (16 atoms, 8 bands, 311 irreducible k-points): 5 s on 4 vCPUs (AMD EPYC).", "Together these used 17 vCPU-minutes."]}}